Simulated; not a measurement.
{"series": "On CuCl₂(001), one Cu atom takes one NMe₂ after another", "what_changes": "their number", "about": "These values are gathered from the members' own records, and the series may have further members that aren't given here. A pair of members is compared in the methods that have both. The methods disagree on it if two put it in opposite orders, each by more than any stated margin, and it's otherwise too close to tell if one is within that margin. Signs are counted likewise. A percentage is null where the mean size is within the margin. Agreement between methods doesn't show that they're right.", "quantities": [{"quantity": "the energy to take up the last ligand from its acid, in eV", "methods_and_checks": ["A model of a step in thermal atomic layer etching. Materials and reagents are varied systematically, so this pair needn't be a known or workable etch. Each value is the energy of its equation's right side less the left, so a large positive one is a very unfavourable step. What isn't in square brackets is a gas. Each gas is the one written molecule, though some would condense or form dimers, as those of Al and Ga do strongly. Plane-wave PAW DFT, with no zero-point terms. Learned potentials proposed the structures, r²SCAN+rVV10 converged them, and any other method is a single point on those. RPBE has no dispersion term, so can put a state that dispersion binds, as it does a large adsorbed molecule, far too high. This sort missed our check against the temperatures at which chlorosilanes and TiCl₄ begin to etch fluoride powders, which tests only an order. Over 17 cases, the energy of an atom's whole removal from one flat face in r²SCAN+rVV10 put 28 of 38 like pairs (74%) in the measured order, where the mark was 75% and chance gives 50%. Those cases rest on seven slabs, and no other ligand or sort of surface was tested. With two or more ligands on the atom, one search alone can miss a far lower form. "], "members": [{"member": "1", "note": "[surface] + HNMe₂ → [Cu with 1 NMe₂] + HCl. NMe₂ is dimethylamide. RPBE and rev-vdW-DF2 are less sure here.", "r²SCAN+rVV10": 0.82, "HSE06-D3(BJ)": 1.01, "rev-vdW-DF2": 0.68, "RPBE": 1.31}, {"member": "2", "note": "[Cu with 1 NMe₂] + HNMe₂ → [Cu with 2 NMe₂] + HCl. In r²SCAN+rVV10 another spin of the surface lies within 0.3 eV, which the other methods didn't calculate and may prefer. In the surface with 2 NMe₂ on its Cu atom and 2 Cl fewer, the gap has all but closed in r²SCAN+rVV10, and the methods can differ much over that. NMe₂ is dimethylamide. By a learned potential, the surface with 2 NMe₂ on its Cu atom and 2 Cl fewer is metastable by about 0.6 eV. HSE06-D3(BJ), RPBE and rev-vdW-DF2 are less sure here. Its own record lists a doubt.", "r²SCAN+rVV10": 1.01, "HSE06-D3(BJ)": 1.17, "rev-vdW-DF2": 0.67, "RPBE": 1.23}], "agreement": {"margin": 0.03, "all methods but RPBE": {"on_each_member's_sign": {"agree": 2, "disagree": 0}, "on_each_pair's_order": {"agree": 0, "disagree": 0, "too_close_to_tell": 1}}, "all methods": {"on_each_member's_sign": {"agree": 2, "disagree": 0}, "on_each_pair's_order": {"agree": 0, "disagree": 1}}, "HSE06-D3(BJ) against r²SCAN+rVV10": {"on_each_member's_sign": {"agree": 2, "disagree": 0}, "on_each_pair's_order": {"agree": 1, "disagree": 0}, "mean_difference": 0.175, "mean_absolute_difference_as_percent_of_the_mean_size": 19.1, "mean_absolute_difference_in_changes_between_members_as_percent_of_their_mean_size": 15.8}, "rev-vdW-DF2 against r²SCAN+rVV10": {"on_each_member's_sign": {"agree": 2, "disagree": 0}, "on_each_pair's_order": {"agree": 0, "disagree": 0, "too_close_to_tell": 1}, "mean_difference": -0.24, "mean_absolute_difference_as_percent_of_the_mean_size": 26.2, "mean_absolute_difference_in_changes_between_members_as_percent_of_their_mean_size": 105.3}, "RPBE against r²SCAN+rVV10": {"on_each_member's_sign": {"agree": 2, "disagree": 0}, "on_each_pair's_order": {"agree": 0, "disagree": 1}, "mean_difference": 0.355, "mean_absolute_difference_as_percent_of_the_mean_size": 38.8, "mean_absolute_difference_in_changes_between_members_as_percent_of_their_mean_size": 142.1}}}, {"quantity": "the energy for the atom to leave with its ligands, in eV", "methods_and_checks": ["A model of a step in thermal atomic layer etching. Materials and reagents are varied systematically, so this pair needn't be a known or workable etch. Each value is the energy of its equation's right side less the left, so a large positive one is a very unfavourable step. What isn't in square brackets is a gas. Each gas is the one written molecule, though some would condense or form dimers, as those of Al and Ga do strongly. Plane-wave PAW DFT, with no zero-point terms. Learned potentials proposed the structures, r²SCAN+rVV10 converged them, and any other method is a single point on those. RPBE has no dispersion term, so can put a state that dispersion binds, as it does a large adsorbed molecule, far too high. This sort missed our check against the temperatures at which chlorosilanes and TiCl₄ begin to etch fluoride powders, which tests only an order. Over 17 cases, the energy of an atom's whole removal from one flat face in r²SCAN+rVV10 put 28 of 38 like pairs (74%) in the measured order, where the mark was 75% and chance gives 50%. Those cases rest on seven slabs, and no other ligand or sort of surface was tested. With two or more ligands on the atom, one search alone can miss a far lower form. "], "members": [{"member": "1", "note": "[Cu with 1 NMe₂] → [vacancy] + CuCl(NMe₂). HSE06-D3(BJ), RPBE and rev-vdW-DF2 are less sure here.", "r²SCAN+rVV10": 2.74, "HSE06-D3(BJ)": 2.8, "rev-vdW-DF2": 2.08, "RPBE": 0.02}, {"member": "2", "note": "[Cu with 2 NMe₂] → [vacancy] + Cu(NMe₂)₂. In r²SCAN+rVV10 another spin of the surface lies within 0.3 eV, which the other methods didn't calculate and may prefer. In the surface with 2 NMe₂ on its Cu atom and 2 Cl fewer, the gap has all but closed in r²SCAN+rVV10, and the methods can differ much over that. By a learned potential, the surface with 2 NMe₂ on its Cu atom and 2 Cl fewer is metastable by about 0.6 eV. HSE06-D3(BJ), RPBE and rev-vdW-DF2 are less sure here. Its own record lists a doubt.", "r²SCAN+rVV10": 2.77, "HSE06-D3(BJ)": 2.8, "rev-vdW-DF2": 2.31, "RPBE": -0.18}], "agreement": {"margin": 0.03, "all methods but RPBE": {"on_each_member's_sign": {"agree": 2, "disagree": 0}, "on_each_pair's_order": {"agree": 0, "disagree": 0, "too_close_to_tell": 1}}, "all methods": {"on_each_member's_sign": {"agree": 0, "disagree": 1, "too_close_to_tell": 1}, "on_each_pair's_order": {"agree": 0, "disagree": 1}}, "HSE06-D3(BJ) against r²SCAN+rVV10": {"on_each_member's_sign": {"agree": 2, "disagree": 0}, "on_each_pair's_order": {"agree": 0, "disagree": 0, "too_close_to_tell": 1}, "mean_difference": 0.045, "mean_absolute_difference_as_percent_of_the_mean_size": 1.6, "mean_absolute_difference_in_changes_between_members_as_percent_of_their_mean_size": null}, "rev-vdW-DF2 against r²SCAN+rVV10": {"on_each_member's_sign": {"agree": 2, "disagree": 0}, "on_each_pair's_order": {"agree": 0, "disagree": 0, "too_close_to_tell": 1}, "mean_difference": -0.56, "mean_absolute_difference_as_percent_of_the_mean_size": 20.3, "mean_absolute_difference_in_changes_between_members_as_percent_of_their_mean_size": null}, "RPBE against r²SCAN+rVV10": {"on_each_member's_sign": {"agree": 0, "disagree": 1, "too_close_to_tell": 1}, "on_each_pair's_order": {"agree": 0, "disagree": 0, "too_close_to_tell": 1}, "mean_difference": -2.83, "mean_absolute_difference_as_percent_of_the_mean_size": 102.9, "mean_absolute_difference_in_changes_between_members_as_percent_of_their_mean_size": null}}}, {"quantity": "the energy of the whole removal from this site, in eV", "methods_and_checks": ["A model of a step in thermal atomic layer etching. Materials and reagents are varied systematically, so this pair needn't be a known or workable etch. Each value is the energy of its equation's right side less the left, so a large positive one is a very unfavourable step. What isn't in square brackets is a gas. Each gas is the one written molecule, though some would condense or form dimers, as those of Al and Ga do strongly. Plane-wave PAW DFT, with no zero-point terms. Learned potentials proposed the structures, r²SCAN+rVV10 converged them, and any other method is a single point on those. RPBE has no dispersion term, so can put a state that dispersion binds, as it does a large adsorbed molecule, far too high. This sort missed our check against the temperatures at which chlorosilanes and TiCl₄ begin to etch fluoride powders, which tests only an order. Over 17 cases, the energy of an atom's whole removal from one flat face in r²SCAN+rVV10 put 28 of 38 like pairs (74%) in the measured order, where the mark was 75% and chance gives 50%. Those cases rest on seven slabs, and no other ligand or sort of surface was tested. With two or more ligands on the atom, one search alone can miss a far lower form. "], "members": [{"member": "1", "note": "[surface] + HNMe₂ → [vacancy] + CuCl(NMe₂) + HCl. HSE06-D3(BJ), RPBE and rev-vdW-DF2 are less sure here.", "r²SCAN+rVV10": 3.56, "HSE06-D3(BJ)": 3.81, "rev-vdW-DF2": 2.76, "RPBE": 1.33}, {"member": "2", "note": "[surface] + 2 HNMe₂ → [vacancy] + Cu(NMe₂)₂ + 2 HCl. HSE06-D3(BJ), RPBE and rev-vdW-DF2 are less sure here. Its own record lists a doubt.", "r²SCAN+rVV10": 4.61, "HSE06-D3(BJ)": 4.98, "rev-vdW-DF2": 3.66, "RPBE": 2.36}], "agreement": {"margin": 0.03, "all methods but RPBE": {"on_each_member's_sign": {"agree": 2, "disagree": 0}, "on_each_pair's_order": {"agree": 1, "disagree": 0}}, "all methods": {"on_each_member's_sign": {"agree": 2, "disagree": 0}, "on_each_pair's_order": {"agree": 1, "disagree": 0}}, "HSE06-D3(BJ) against r²SCAN+rVV10": {"on_each_member's_sign": {"agree": 2, "disagree": 0}, "on_each_pair's_order": {"agree": 1, "disagree": 0}, "mean_difference": 0.31, "mean_absolute_difference_as_percent_of_the_mean_size": 7.6, "mean_absolute_difference_in_changes_between_members_as_percent_of_their_mean_size": 11.4}, "rev-vdW-DF2 against r²SCAN+rVV10": {"on_each_member's_sign": {"agree": 2, "disagree": 0}, "on_each_pair's_order": {"agree": 1, "disagree": 0}, "mean_difference": -0.875, "mean_absolute_difference_as_percent_of_the_mean_size": 21.4, "mean_absolute_difference_in_changes_between_members_as_percent_of_their_mean_size": 14.3}, "RPBE against r²SCAN+rVV10": {"on_each_member's_sign": {"agree": 2, "disagree": 0}, "on_each_pair's_order": {"agree": 1, "disagree": 0}, "mean_difference": -2.24, "mean_absolute_difference_as_percent_of_the_mean_size": 54.8, "mean_absolute_difference_in_changes_between_members_as_percent_of_their_mean_size": 1.9}}}, {"quantity": "the energy of the whole removal from the bulk crystal, in eV", "methods_and_checks": ["A model of a step in thermal atomic layer etching. Materials and reagents are varied systematically, so this pair needn't be a known or workable etch. Each value is the energy of its equation's right side less the left, so a large positive one is a very unfavourable step. What isn't in square brackets is a gas. Each gas is the one written molecule, though some would condense or form dimers, as those of Al and Ga do strongly. Plane-wave PAW DFT, with no zero-point terms. Learned potentials proposed the structures, r²SCAN+rVV10 converged them, and any other method is a single point on those. RPBE has no dispersion term, so can put a state that dispersion binds, as it does a large adsorbed molecule, far too high. This sort missed our check against the temperatures at which chlorosilanes and TiCl₄ begin to etch fluoride powders, which tests only an order. Over 17 cases, the energy of an atom's whole removal from one flat face in r²SCAN+rVV10 put 28 of 38 like pairs (74%) in the measured order, where the mark was 75% and chance gives 50%. Those cases rest on seven slabs, and no other ligand or sort of surface was tested. With two or more ligands on the atom, one search alone can miss a far lower form. "], "members": [{"member": "1", "note": "[Cu's share of the crystal] + HNMe₂ → CuCl(NMe₂) + HCl.", "r²SCAN+rVV10": 2.01, "HSE06-D3(BJ)": 2.21, "rev-vdW-DF2": 1.53, "RPBE": 0.6}, {"member": "2", "note": "[Cu's share of the crystal] + 2 HNMe₂ → Cu(NMe₂)₂ + 2 HCl. Its own record lists a doubt.", "r²SCAN+rVV10": 3.05, "HSE06-D3(BJ)": 3.39, "rev-vdW-DF2": 2.44, "RPBE": 1.63}], "agreement": {"margin": 0.03, "all methods but RPBE": {"on_each_member's_sign": {"agree": 2, "disagree": 0}, "on_each_pair's_order": {"agree": 1, "disagree": 0}}, "all methods": {"on_each_member's_sign": {"agree": 2, "disagree": 0}, "on_each_pair's_order": {"agree": 1, "disagree": 0}}, "HSE06-D3(BJ) against r²SCAN+rVV10": {"on_each_member's_sign": {"agree": 2, "disagree": 0}, "on_each_pair's_order": {"agree": 1, "disagree": 0}, "mean_difference": 0.27, "mean_absolute_difference_as_percent_of_the_mean_size": 10.7, "mean_absolute_difference_in_changes_between_members_as_percent_of_their_mean_size": 13.5}, "rev-vdW-DF2 against r²SCAN+rVV10": {"on_each_member's_sign": {"agree": 2, "disagree": 0}, "on_each_pair's_order": {"agree": 1, "disagree": 0}, "mean_difference": -0.545, "mean_absolute_difference_as_percent_of_the_mean_size": 21.5, "mean_absolute_difference_in_changes_between_members_as_percent_of_their_mean_size": 12.5}, "RPBE against r²SCAN+rVV10": {"on_each_member's_sign": {"agree": 2, "disagree": 0}, "on_each_pair's_order": {"agree": 1, "disagree": 0}, "mean_difference": -1.41, "mean_absolute_difference_as_percent_of_the_mean_size": 55.9, "mean_absolute_difference_in_changes_between_members_as_percent_of_their_mean_size": 1.0}}}]}